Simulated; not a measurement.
{"step": "AlH2F* → AlH2* + F*", "face": "Al₃Ti(110)", "about": "Part of a network of reactions for the thermal atomic layer deposition of Al3Ti on itself. The slab was cut from the crystal at rev-vdW-DF2's lattice (a = 3.833, c = 8.610 Å), and is 8.1 Å thick, with its lowest 57% of atoms held and Al outermost. In rev-vdW-DF2 it had the lowest surface energy of 23 endings of 9 low-index faces that aren't polar, each in its smallest cell, at chemical potentials midway between those of the film's equilibria with its two neighbouring solids. In rev-vdW-DF2's tests of this slab with Cl, CO and an adatom, a finer k-mesh than the energies' moved an energy of adsorption by up to 0.03 eV (1.9%), a wider cell (where the site was the same) by 0.007 eV (0.5%), and more held layers by 0.07 eV (4.5%), where the percentages are of those energies' mean size.", "method": "Plane-wave PAW DFT in our DFT code. rev-vdW-DF2 made the structures and vibrations, from starts that learned potentials proposed, and r²SCAN+rVV10, optB88-vdW and RPBE are single points on those structures. optB88-vdW is close kin to rev-vdW-DF2, so their agreement shows little, and RPBE has no dispersion, so it binds large fragments too weakly. A star marks what is adsorbed. Each fragment is alone in its cell on a clean face, where a film that grows is crowded and rough. Energies are electronic, with no zero-point energy unless they say so. The slab is Al66Ti18, with its lowest 48 atoms held, in a cell of 1.40 nm² by 25 Å, with a dipole correction. Its k-mesh is 2×2 shifted for structures and 3×3 shifted for energies, which are extrapolated from a Gaussian smearing of 0.2 eV. Each energy had a search for lower electronic states. rev-vdW-DF2's also tested for a magnet, and the other methods have spin only where it found one. Wavenumbers are with the slab held still, so by the reduced mass the stretch of a bond to one of its atoms is too low, by up to about half where that atom is much the lighter. Reactants and products are each at their lowest found, and apart, from runs that aren't among those timed here. Free molecules and solids were relaxed in rev-vdW-DF2 too, in cells and meshes of their own, and each method has one cutoff for them and the slab. Atoms count as bonded within 1.22 times the sum of their covalent radii plus 0.1 Å, and hollows of different stacking aren't told apart.", "search": "The learned potential PET-MAD began 18 scans and 40 guesses with the bonds half made, and refined the lowest, which it also tried at 24 other places. Another learned potential climbed from 32 copies of the lowest tops. DFT tried 3 of the lowest paths, and a lower one may exist. Moves between sites and conformers are taken to be faster than the step. One calculator jumped between all these structures, which is the likely cause of any warning on its trajectory's energy.", "known_errors": ["Against 15 barriers of small molecules on Ru, Rh, Ir and NiAl, derived from measurements (three are those of functionals that match molecular beams, one of them RPBE), the mean absolute error was 0.41 eV (46% of the mean size) in rev-vdW-DF2, 0.50 (55%) in r²SCAN+rVV10, 0.35 (39%) in optB88-vdW and 0.16 (18%) in RPBE. On average rev-vdW-DF2 put the 7 from the gas 0.56 eV (77%) too low, the 5 splittings on the surface 0.29 eV (31%) too low and the 3 recombinations 0.28 eV (22%) too high. In rev-vdW-DF2, 29 differences between them of over 0.2 eV (0.87 on average) were 58% off, and 86% had the right sign. So rev-vdW-DF2 missed our pass mark (0.2 eV and 25%, with differences under 50% off and 85% right in sign). RPBE met it. Trends between faces are barely tested. No measured case had a halogen, a precursor or a large ligand, or was on Mo or a silicide.", "In all 26 whole reactions that were checked against tabulated enthalpies (of metal halides, carbonyls and RuO₄), all four methods put the way from the gaseous precursor to the film too far uphill, by a mean 1.6 to 1.9 eV a molecule (47% to 57% of the mean size). Their spread doesn't show this error, and how it's shared among the steps is unknown.", "A random 162 steps were searched again on PET-MAD alone, about three times as hard and from another seed. In rev-vdW-DF2 its top was over 0.1 eV lower (about 14% of a typical barrier) in 24, and that much higher in 11. Only 10 of the lower ones were converged saddles that lead to the products, and those were at most 0.5 eV lower.", "As a test of the program alone, VASP made r²SCAN+rVV10 single points on the same structures for 1099 steps of smaller fragments without spin. Its barriers differed from our DFT code's by a mean 0.004 eV (0.6% of their mean size), and by at most 0.03."], "outcome": "The top is a saddle that was converged on DFT's forces, with a negative curvature along its mode. DFT relaxations from its two sides gave the structures before and after it. Those could stop at 0.05 eV/Å, so either may be a shelf and no true minimum.", "top_above_the_reactants_eV": {"rev-vdW-DF2": 0.57, "r²SCAN+rVV10": 0.65, "optB88-vdW": 0.58, "RPBE": 0.53, "range": "0.12 eV, 21% of their mean size (0.08 eV without RPBE)"}, "top_above_the_free_molecule_eV": {"rev-vdW-DF2": -1.27, "r²SCAN+rVV10": -1.46, "optB88-vdW": -1.22, "RPBE": -0.86, "range": "0.60 eV, 50% of their mean size (0.24 eV without RPBE)", "signs": "agree"}, "reaction_energy_eV": {"rev-vdW-DF2": 0.42, "r²SCAN+rVV10": 0.46, "optB88-vdW": 0.44, "RPBE": 0.41, "range": "0.05 eV, 12% of their mean size (0.04 eV without RPBE)", "signs": "agree"}, "rates": {"about": "By transition-state theory, at kT/h over the highest in free energy of the top and the two sides, with no tunnelling, diffusion or count of equivalent paths. Where two fragments meet, a constant is per site, and is to be multiplied by both coverages. The adsorbate's atoms vibrate harmonically on a rigid slab, with imaginary modes and those under 50 cm⁻¹ raised to that, which understates the entropy of what is loosely bound.", "°C": [200, 300, 400], "forward": {"rev-vdW-DF2_zero_point_change_to_the_top_eV": -0.03, "rev-vdW-DF2_prefactor_over_the_top_at_300_°C_per_s": "9.2e+12", "log10_rate_constant_per_s": {"rev-vdW-DF2": [7.2, 8.3, 9.0], "r²SCAN+rVV10": [6.4, 7.6, 8.4], "optB88-vdW": [7.1, 8.2, 8.9], "RPBE": [7.6, 8.5, 9.2], "range": [1.2, 0.9, 0.8], "range_without_RPBE": [0.8, 0.7, 0.6]}}, "backward": {"rev-vdW-DF2_zero_point_change_to_the_top_eV": 0.0, "rev-vdW-DF2_prefactor_over_the_top_at_300_°C_per_s": "4.7e+12", "log10_rate_constant_per_s": {"rev-vdW-DF2": [11.2, 11.5, 11.6], "r²SCAN+rVV10": [10.7, 11.0, 11.3], "optB88-vdW": [11.2, 11.5, 11.7], "RPBE": [11.4, 11.6, 11.8], "range": [0.7, 0.6, 0.5], "range_without_RPBE": [0.5, 0.5, 0.4]}}, "from_the_gas": {"about": "Of an ideal gas that is trapped at every collision, and then either leaves or takes this step, on 15 sites a nm².", "collisions_per_site_and_s_at_10_Pa": [12000.0, 11000.0, 9800.0], "log10_chance_per_collision": {"rev-vdW-DF2": [0.0, 0.0, 0.0], "r²SCAN+rVV10": [0.0, 0.0, 0.0], "optB88-vdW": [0.0, 0.0, 0.0], "RPBE": [0.0, 0.0, 0.0], "range": [0.0, 0.0, 0.0], "range_without_RPBE": [0.0, 0.0, 0.0]}}}, "in_rev-vdW-DF2": {"apart": {"AlH2F*": "Al to 4 Al and 1 Ti; F to 1 Al; H to 1 Al", "AlH2*": "Al to 3 Al and 1 Ti; H to 1 Al", "F*": "F to 2 Al"}, "along_the_path": {"before": {"eV_against_the_top_on_the_structures_mesh": -0.56, "parting_Al1–F2_Å": 1.87, "bonded": "Al to 4 Al and 1 Ti; F to 1 Al; H to 1 Al"}, "top": {"eV_against_the_top_on_the_structures_mesh": 0.0, "parting_Al1–F2_Å": 3.05, "bonded": "Al to 4 Al and 1 Ti; F to 1 Al; H to 1 Al"}, "after": {"eV_against_the_top_on_the_structures_mesh": -0.14, "parting_Al1–F2_Å": 3.51, "bonded": "Al to 3 Al and 1 Ti; F to 2 Al; H to 1 Al"}}, "at_the_top": {"bonds_to_the_slab_Å": {"Al1–Al(s)": [2.65, 2.81, 2.98, 3.15], "Al1–Ti(s)": [2.66], "F2–Al(s)": [1.76], "H4–Al(s)": [1.73]}, "own_bonds_Å": {"Al1–H3": 1.59, "Al1–H4": 1.83}, "bader_charge_e": -1.49, "bader_charges_e": {"Al1": 0.99, "F2": -0.94, "H3": -0.68, "H4": -0.86}, "work_function_eV": {"clean": 4.3, "with_it": 4.63}, "d_band_centre_of_the_bonded_atoms_when_clean_eV": 1.23, "largest_move_of_a_slab_atom_Å": 0.15, "wavenumbers_cm-1": "121i 97 129 193 256 355 456 466 491 1041 1341 1841", "structure_Å": "Al1 0.00 0.00 1.34; F2 -2.12 -2.18 1.59; H3 0.51 -0.29 2.83; H4 -1.22 1.31 1.73; Ti(s) 0.14 -0.26 -1.30; Al(s) -1.23 -2.41 0.09; Al(s) 1.51 1.93 -0.04; Al(s) 1.50 -2.40 -0.04; Al(s) -1.31 1.95 0.12"}}, "notes": ["No barrier was sought between the gas and its adsorbed state."], "run_times": ["a search for a fragment's poses with the learned potential PET-MAD (88 atoms): 172 s on 16 vCPUs (Intel Xeon).", "a search for a step's saddles with the learned potential PET-MAD (88 atoms): 537 s on 16 vCPUs (AMD EPYC).", "rev-vdW-DF2 search for a saddle and its ends in our DFT code, with the learned potential PET-MAD choosing the steps (88 atoms): 980 s on 16 vCPUs (Intel Xeon).", "rev-vdW-DF2 relaxation of a slab in our DFT code (84 atoms): 22 s on 16 vCPUs (AMD EPYC).", "rev-vdW-DF2 single point on a slab in our DFT code, with a search for lower electronic states, 3 runs (84 to 88 atoms): 16 to 228 s each on 16 vCPUs (AMD EPYC).", "r²SCAN+rVV10 single point on a slab in our DFT code, with a search for lower electronic states, 2 runs (84 to 88 atoms): 87 to 126 s each on 16 vCPUs (AMD EPYC).", "optB88-vdW single point on a slab in our DFT code, with a search for lower electronic states, 2 runs (84 to 88 atoms): 23 to 44 s each on 16 vCPUs (AMD EPYC).", "RPBE single point on a slab in our DFT code, with a search for lower electronic states, 2 runs (84 to 88 atoms): 21 to 23 s each on 16 vCPUs (AMD EPYC).", "searches for saddles and their ends with a learned potential, and not DFT (88 atoms): 23 s on one shared H100.", "rev-vdW-DF2 force constants of an adsorbate by finite differences in our DFT code (88 atoms): 244 s on 16 vCPUs (AMD EPYC)."]}